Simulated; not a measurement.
{"formula": "Ti6CoN", "space_group": "P-1", "property": "electric field gradients and quadrupole couplings", "method": {"name": "r²SCAN", "program": "dft", "known_error": "In our tests on 74 crystals, none a known magnet or with a U, 83 quadrupole couplings lay typically 10% from the measured ones, but small ones can be far off, and in four salts with nearly degenerate d orbitals Fe's Mössbauer splittings were mostly 1.6 to 3 times too large."}, "notes": ["The gradients are for atoms at rest. Vzz is the tensor's principal value of largest size. A coupling is the size of eQVzz/h, for the isotope's tabulated quadrupole moment Q (Stone, IAEA, INDC(NDS)-0833, 2021). A site's number counts its element's sites in the structure's order.", "The gradients are those of the magnetic state, whose order, uneven filling of the orbitals or slight distortion can give a site a gradient or an asymmetry that the structure's symmetry forbids. Where it makes a site's atoms differ, the largest is given. An NQR line leaves out the hyperfine field of that order, which would split it.", "The remaining notes are on the crystal's structure and ground state.", "r²SCAN can give a metal moments that are too large, or that the real one lacks, and can choose the wrong order."], "caution": "Some of these results are doubtful; see the notes after them.", "structure": {"cell": {"a": 4.636, "b": 5.186, "c": 5.309, "alpha": 97.49, "beta": 112.77, "gamma": 91.12}, "sites": [["Ti", "2i", 0.1066, 0.632, 0.2395], ["Ti", "2i", 0.2578, 0.174, 0.5212], ["Ti", "2i", 0.4376, 0.7142, 0.8411], ["Co", "1a", 0, 0, 0], ["N", "1h", 0.5, 0.5, 0.5]], "relaxed_in": "r²SCAN", "starting_structure": "a calculated one from the Alexandria database"}, "values": {"sites": {"Ti1": {"Vzz_1e21_V_per_m2": -6.78, "asymmetry": 0.43, "isotope": "49Ti", "quadrupole_coupling_size_MHz": 40.5, "highest_NQR_line_MHz": 8.51}, "Ti2": {"Vzz_1e21_V_per_m2": -5.22, "asymmetry": 0.27, "isotope": "49Ti", "quadrupole_coupling_size_MHz": 31.2, "highest_NQR_line_MHz": 6.63}, "Ti3": {"Vzz_1e21_V_per_m2": 1.71, "asymmetry": 0.84, "isotope": "49Ti", "quadrupole_coupling_size_MHz": 10.2, "highest_NQR_line_MHz": 2.03}, "Co": {"Vzz_1e21_V_per_m2": 5.28, "asymmetry": 0.29, "Vzz_axis": "at 14° to its shortest bond (to Ti)", "isotope": "59Co", "quadrupole_coupling_size_MHz": 53.6, "highest_NQR_line_MHz": 11.4}, "N": {"Vzz_1e21_V_per_m2": -1.13, "asymmetry": 0.87, "isotope": "14N", "quadrupole_coupling_size_MHz": 0.557, "highest_NQR_line_MHz": 0.538}}}, "ground_state": {"method": "r²SCAN", "program": "dft", "energy_above_hull_meV_per_atom": 87, "magnetic_order": "antiferromagnetic", "kind_of_order_is_decided_in_this_method": false}, "notes_on_the_results": {"notes": ["By Löwdin's projections, Co's d orbitals hold 7.82 electrons, and dxy + dx²−y² − (dxz + dyz)/2 − dz² is −0.01, with z along the axis of Vzz. These counts move charge from anions to cations, so they compare only between sites with like neighbours, and to about 0.03 electron. A positive imbalance makes Vzz more positive, but uneven p orbitals, which aren't counted, often outweigh it.", "At Ti1, Ti2, Ti3 and N, a coarser mesh of k-points may change the gradient by up to a quarter, or by 0.04 × 10²¹ V/m² where it is small.", "Where the asymmetry is near 1, Vzz's sign and axis say little.", "The remaining notes are on the crystal's structure and ground state.", "The magnetic order is undecided, since the lowest states are too close to rank with confidence."]}, "run_times": {"this_property": ["r²SCAN single point with electric field gradients, 2 runs (16 atoms, spin-polarised): 3.1 min (400 k-points) and 6.8 min (864 k-points) on 16 vCPUs (AMD EPYC).", "r²SCAN single point, 2 runs (16 atoms, 432 k-points, spin-polarised): 2.7 to 4.9 min each on 16 vCPUs (AMD EPYC).", "Together these used 4.7 vCPU-hours."]}}